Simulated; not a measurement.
{"material": "amorphous Y₇₀Al₁₁Zr₁₀Hf₉ oxide", "nominal_atomic_percent": {"Al": 4.24, "Hf": 3.47, "O": 61.46, "Y": 26.97, "Zr": 3.85}, "how_its_cells_were_made": "The learned potential PET-MAD-S 1.6 cooled 6 melts of about 101 atoms (starting temperature 3400 to 4300 K) at 75 to 94 K/ps, with its pressure corrected to DFT's, to 45% of their starting temperature, and then to 300 K in a few ps. VASP, in r²SCAN+rVV10 without spin, then relaxed each glass's atoms and volume at 0 K. Springs kept the hot anions from pairing. So fast a quench leaves more disorder than a real glass has, and the composition may really crystallise or unmix.", "cell": "Number 1 of 6. One cell's values scatter about the glass's.", "atoms_in_the_cell": {"Al": 4, "Hf": 3, "O": 59, "Y": 26, "Zr": 4}, "structure": {"method": "A learned potential's quench, last relaxed in r²SCAN+rVV10 by our DFT code.", "cubic_cell_side_angstrom": 10.855, "positions_angstrom": {"Al": [[10.76, 6.25, 0.74], [7.42, 4.58, 7.01], [7.66, 1.69, 7.51], [4.19, 8.45, 9.84]], "Hf": [[0.55, 8.69, 8.68], [1.77, 3.88, 5.76], [5.61, 0.04, 9.41]], "O": [[7.35, 7.38, 9.16], [1.63, 7.3, 7.65], [5.09, 8.92, 8.39], [9.97, 2.0, 2.72], [0.02, 8.29, 5.01], [0.75, 9.75, 2.55], [7.46, 8.46, 5.92], [4.92, 3.96, 10.02], [10.84, 4.52, 4.85], [10.13, 4.92, 1.97], [1.72, 2.72, 4.14], [2.17, 2.3, 6.95], [8.46, 1.69, 0.67], [8.07, 7.22, 2.92], [3.67, 8.15, 5.49], [9.78, 7.48, 8.01], [8.51, 4.29, 0.18], [6.21, 1.82, 8.56], [9.12, 6.9, 0.47], [7.28, 1.73, 3.88], [5.34, 1.19, 0.2], [9.12, 10.46, 4.11], [0.11, 1.78, 10.21], [7.55, 0.03, 6.97], [2.52, 2.83, 9.66], [4.23, 1.79, 2.94], [0.73, 4.64, 7.48], [7.47, 2.98, 6.31], [3.49, 8.53, 2.27], [5.23, 9.34, 0.11], [1.3, 3.0, 1.49], [2.59, 0.39, 1.0], [2.65, 9.19, 9.64], [1.9, 10.7, 4.74], [8.77, 5.49, 6.39], [3.99, 3.63, 5.47], [3.23, 4.87, 1.86], [0.79, 7.26, 10.31], [6.41, 6.48, 0.79], [0.1, 4.82, 10.34], [4.81, 0.03, 5.72], [6.58, 10.21, 2.69], [7.8, 4.59, 3.76], [6.25, 3.91, 1.66], [3.7, 5.16, 7.85], [3.9, 0.57, 8.52], [6.12, 5.69, 6.67], [0.8, 7.03, 2.13], [0.34, 9.94, 10.31], [8.89, 2.04, 8.69], [8.91, 9.87, 1.27], [7.48, 10.01, 9.57], [9.77, 9.93, 7.99], [3.88, 6.81, 10.3], [7.33, 4.53, 8.75], [2.12, 5.8, 4.9], [1.39, 10.25, 7.58], [5.35, 5.92, 3.88], [10.29, 1.85, 6.2]], "Y": [[7.3, 6.53, 4.85], [1.99, 5.67, 9.15], [9.0, 5.86, 9.34], [2.03, 0.58, 9.75], [0.12, 2.65, 8.15], [6.79, 10.42, 4.99], [4.62, 10.65, 1.86], [3.58, 3.0, 0.81], [2.08, 8.47, 4.07], [9.19, 3.07, 4.68], [5.53, 5.86, 9.08], [10.83, 6.41, 6.22], [9.37, 0.22, 10.07], [1.69, 8.81, 0.86], [5.79, 3.46, 3.69], [7.4, 8.43, 0.46], [4.52, 6.53, 1.86], [9.79, 8.62, 3.02], [4.12, 6.04, 5.78], [10.71, 10.58, 5.91], [3.48, 9.65, 7.03], [4.07, 2.89, 8.17], [3.42, 1.47, 5.01], [1.2, 1.06, 2.7], [1.27, 4.77, 2.93], [6.86, 2.97, 10.47]], "Zr": [[7.88, 5.38, 1.82], [8.02, 8.86, 7.82], [10.21, 3.12, 0.76], [8.28, 0.64, 2.45]]}}, "density": {"method": "The volume that VASP's r²SCAN+rVV10 gave after the learned potential's quench.", "known_error": "It was 4% from the measured density (root mean square) in 45 oxide glasses and dense films.", "g_per_cm3": 5.53}, "thermal_conductivity": {"method": "Calculated by the harmonic theory of Allen and Feldman, in r²SCAN+rVV10 without spin, by our plane-wave PAW DFT code. That relaxed the cell's atoms again at its volume, to 0.003 eV/Å, and found its force constants by perturbation theory, at 500 eV and Γ. They were interpolated to 4×4×4 wavevectors, with the long-ranged forces of the Born charges. A mode's diffusivity sums its couplings to the others by the heat flux, and we gave that sum's delta function a Gaussian's standard deviation of 1.1 meV, which is four spacings of the lower half of the modes. The modes have Bose–Einstein statistics, and the structure is frozen at every temperature. Anharmonicity, the long free paths of sound waves, any electrons' heat and a film's interfaces are left out.", "known_error": "It usually reads low, and it failed its check on films. For about 55 bulk oxide glasses at room temperature, it gave a median 0.8 of the measured value, and 0.65 to 1.1 for eight in ten. About a quarter of those were measured as diffusivities, which we multiplied by our own heat capacities. For 19 oxide and nitride films the median was 0.8 too, but that range was 0.5 to 1.6, and it predicted the changes between one laboratory's films no better than assuming none. In–Zn and In–Ga–Zn oxides read 0.45 to 0.75, and no oxide of Hf or Zr could be checked. Other temperatures are nearly unchecked, and the cold values can be much lower still, as Si₃N₄'s was at 100 K.", "at_300_k_w_per_m_k": 0.897, "along_x_y_and_z_at_300_k_w_per_m_k": [0.888, 0.913, 0.889], "by_temperature_w_per_m_k": {"100 K": 0.455, "150 K": 0.635, "200 K": 0.759, "250 K": 0.841, "300 K": 0.897, "400 K": 0.963, "500 K": 0.998, "600 K": 1.02}}, "dielectric_response": {"method": "Perturbation theory in r²SCAN+rVV10 by our DFT code, on a shifted 2×2×2 mesh, with the ions' part from the harmonic modes at Γ. One soft mode can dominate that part in a cell.", "known_error": "These weren't themselves checked against measurements. In 356 oxide cells both constants were a median 2% above those of a method in VASP, whose static constant erred by about 25% against measured oxides. That one was 1.6 to 1.8 times too high for five of nine films with much La or Zr, and only 0.4 to 0.6 of the four highest measured constants, those of Nb₂O₅, SrTa₂O₆, LaLuO₃ and a bismuth borate.", "electronic_dielectric_constant": 4.01, "static_dielectric_constant": 18.2, "mean_born_charges_e": {"Al": 2.67, "Hf": 4.56, "O": -2.4, "Y": 3.77, "Zr": 4.79}}, "run_times": ["r²SCAN+rVV10 relaxation, perturbation theory with a field and Allen–Feldman sums in our DFT code (96 atoms): 647 s on 16 vCPUs (AMD EPYC)."]}